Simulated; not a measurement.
{"formula": "Fe3OF5", "space_group": "Pmn2_1", "property": "relaxed structure and formation energy", "method": {"name": "r²SCAN+U (U = 2.5 eV on Fe)", "program": "dft", "known_error": "On oxides and halides with a U in our tests, it missed measured formation enthalpies by 0.03 eV per atom and volumes by 1% on average. Its competing phases and elements may have used any of our builds. Put on one zero, their energies agreed within 0.13 meV per atom in nine of ten, but about one magnetic run in fifty ended in another state."}, "notes": ["A learned potential took the relaxation's first steps, and DFT finished it. No distortion of lower symmetry was looked for, except any that an order of spins or orbitals brings, so the crystal may be unstable against one.", "The hull is built from a list of measured and predicted phases of these elements, in the same method. Most of those were relaxed by a learned potential and then loosely by DFT, which in a few left the potential's cell as it was.", "The energies of the metals with a U, and of O₂, F₂ and Cl₂, each have a shift that is fitted to measured formation enthalpies.", "In our tests on fluorides of Cr and Co, the method favoured the metal's higher valence by about 0.2 eV per metal atom, which bears on the energy above the hull.", "A label such as Fe1 counts that element's sites, in the structure's order.", "The formation energy is relative to Fe's fitted energy, O₂'s fitted energy and F₂'s fitted energy.", "In our tests on five chlorides and bromides, the gap in r²SCAN with a U was up to 1.5 eV too narrow. We have tested no fluoride, whose gap may be several eV too narrow.", "r²SCAN+U can choose the wrong magnetic order, or give one to a crystal that really has none."], "caution": "Some of these results are doubtful; see the notes after them.", "values": {"formation_energy_eV_per_atom": -2.375, "energy_above_hull_meV_per_atom": 23, "band_gap_eV": 0.71, "gap_is_direct": true, "least_direct_gap_eV": 0.71, "density_g_per_cm3": 4.36, "volume_Å3_per_atom": 11.79, "magnetic_order": "antiferromagnetic", "kind_of_order_is_decided_in_this_method": true, "net_moment_μB_per_formula_unit": 0.0, "dimensions_of_bonding": 3, "is_polar": true, "nearest_neighbours_Å": {"Fe–O": 1.9, "Fe–F": 1.97}, "neighbours": {"Fe1": "2 O at 1.90 Å and 4 F (1 at 1.97, 1 at 1.99 and 2 at 2.18 Å) [FeO₂F₄ octahedron, uneven bonds, angles 78 to 112°]", "Fe2": "1 O at 1.93 Å and 5 F (1 at 2.03, 2 at 2.12 and 2 at 2.14 Å) [FeOF₅ octahedron, angles 84 to 96°]", "Fe3": "6 F at 1.99 to 2.11 Å [FeF₆ octahedron, angles 83 to 98°]", "O": "3 Fe (2 at 1.90 and 1 at 1.93 Å)", "F1, F2, F4 and F5": "3 Fe at 1.97 to 2.14 Å", "F3": "3 Fe (1 at 2.03 and 2 at 2.18 Å)"}, "shortest_distances_of_other_pairs_Å": {"Fe–Fe": 3.15}, "lowest_mixture_of_other_formulas": [{"formula": "FeF2", "space_group": "P4_2/mnm", "share_of_atoms": 0.667, "formation_energy_eV_per_atom": -2.537, "structure_is_from": "the Materials Project"}, {"formula": "Fe2O3", "space_group": "R-3c", "share_of_atoms": 0.185, "formation_energy_eV_per_atom": -1.703, "structure_is_from": "the Materials Project"}, {"formula": "FeF3", "space_group": "R-3c", "share_of_atoms": 0.148, "formation_energy_eV_per_atom": -2.638, "structure_is_from": "the Materials Project"}], "energy_above_that_mixture_meV_per_atom": 23}, "structure": {"cell": {"a": 3.149, "b": 4.748, "c": 14.194}, "sites": [["Fe", "2a", 0, 0.2107, 0], ["Fe", "2a", 0, 0.2315, 0.3489], ["Fe", "2a", 0, 0.2672, 0.6774], ["O", "2a", 0, 0.9485, 0.4466], ["F", "2a", 0, 0.5294, 0.2465], ["F", "2a", 0, 0.5412, 0.9166], ["F", "2a", 0, 0.569, 0.576], ["F", "2a", 0, 0.9491, 0.1093], ["F", "2a", 0, 0.9608, 0.7729]], "relaxed_in": "r²SCAN+U (U = 2.5 eV on Fe)", "before_relaxation": {"source": "a calculated one from the Alexandria database", "space_group": "Pmn2_1", "cell": {"a": 3.181, "b": 4.834, "c": 14.457}, "sites": [["Fe", "2a", 0, 0.2142, 0], ["Fe", "2a", 0, 0.2364, 0.3473], ["Fe", "2a", 0, 0.2623, 0.6764], ["O", "2a", 0, 0.9444, 0.4476], ["F", "2a", 0, 0.5342, 0.2444], ["F", "2a", 0, 0.5416, 0.9156], ["F", "2a", 0, 0.5674, 0.5747], ["F", "2a", 0, 0.9517, 0.1089], ["F", "2a", 0, 0.9577, 0.7732]]}}, "notes_on_the_results": {"notes": ["Through its 2 O and 4 F, Fe1 shares edges with 2 Fe, and corners with 8 Fe (Fe–O/F–Fe 124 to 134°). Through its 1 O and 5 F, Fe2 shares edges with 2 Fe, and corners with 8 Fe (Fe–O/F–Fe 124 to 132°). Through its 6 F, Fe3 shares edges with 2 Fe, and corners with 8 Fe (Fe–F–Fe 131 to 134°).", "Another structure of this formula, one from the Materials Project in space group C2/m, lies 9 meV per atom below the crystal. That structure has a formation energy of −2.384 eV per atom and 11.8 Å³ per atom, and is listed with 18 atoms in its primitive cell. On its own mesh of k-points, that structure's gap is 1.1 eV in r²SCAN+U (a full calculation may find another magnetic order, and a gap that differs by about 1 eV).", "In rougher runs, whose k-points may differ, another magnetic order lies only 3.4 meV per Fe above the one that is given, and has a gap in r²SCAN+U that is about 0.4 eV wider.", "Occupations of the d shells' natural orbitals, out of 1 for each spin, with U = 2.5 eV on Fe: Fe1, majority 1.00 × 2, 0.99 × 3 and minority 0.23, 0.21, 0.13, 0.10, 0.09; Fe2, majority 1.00 × 2, 0.99 × 2, 0.98 and minority 1.00, 0.12, 0.06, 0.04 × 2; Fe3, majority 1.00 × 3, 0.99 × 2 and minority 1.00, 0.10, 0.06, 0.03 × 2.", "The electrons with a U may settle in several states, and this is the lowest that a search found in this cell.", "The band gap is direct, at the zone-boundary point k = (0.5, 0.5, 0). The conduction bands are as low at the zone-boundary point k = (0.5, 0.5, 0.5), to within 0.01 eV. Here k is in the reciprocal axes of the conventional cell."]}, "run_times": {"relaxation_and_ground_state": ["The learned potential PET-OMat, first guess at the structure, which DFT may not use (18 atoms): 13 s on 4 vCPUs (AMD EPYC).", "r²SCAN+U single point, 13 runs (18 atoms): from 17 s (24 k-points, spin-polarised, light settings) to 49 s (100 k-points, spin-polarised, light settings) on 4 vCPUs (AMD EPYC), summing to 7.7 min.", "r²SCAN+U single point, 44 runs (spin-polarised): from 12 s (18 atoms, 100 k-points, light settings) to 77 s (36 atoms, 96 k-points) on 16 vCPUs, summing to 19 min.", "r²SCAN+U search for the lowest filling of the orbitals, 2 runs (18 atoms, 15 k-points, spin-polarised, light settings): 26 s to 4.4 min each on 4 vCPUs (AMD EPYC).", "r²SCAN+U relaxation, 4 runs (spin-polarised): from 35 s (18 atoms, 100 k-points, 6 steps) to 49 s (36 atoms, 24 k-points, 7 steps) on 16 vCPUs (AMD EPYC), summing to 2.7 min.", "r²SCAN+U single point with band energies, 2 runs (18 atoms, 192 k-points, spin-polarised): 27 s (bands at 22 k-points) and 63 s (bands at 190 k-points) on 16 vCPUs (AMD EPYC).", "Together these used 7.0 vCPU-hours."]}}